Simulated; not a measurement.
{"formula": "Tl2Ag2UTe4", "space_group": "C2/m", "property": "refractive index and optical absorption", "method": {"name": "r²SCAN+rVV10 by independent particles, moved to HSE06's gap, without excitons, local fields, phonons or spin–orbit coupling", "program": "dft", "known_error": "We have no test on magnets, and in our tests on 54 other crystals with direct gaps over 1.2 eV, it missed the refractive index measured below the gap by 3% on average."}, "notes": ["Spin–orbit coupling, which is left out, splits a partly filled f shell, and may change the gap and this spectrum markedly.", "The onsets share the error of HSE06's gap. We have no test on such magnets, and in our tests on four magnetic dioxides of actinides HSE06 missed the measured gap by 0.3 eV on average.", "The remaining notes are on the crystal's structure and ground state.", "A partly filled 5f shell has several states in r²SCAN, and a calculation can end in one that is up to 0.1 eV per atom above the lowest, with another gap and another ranking of the magnetic orders.", "The ground state's moments on uranium are the spins alone, without the orbital moments that spin–orbit coupling brings. The real moments on uranium, and their order, may be quite different, or they may vanish.", "With moments on an open 5f shell, the gap in r²SCAN+rVV10 was typically one to two thirds of HSE06's in our tests, both without spin–orbit coupling, which may narrow them.", "With spin–orbit coupling a gap in r²SCAN+rVV10 is usually too narrow, so it needn't be nearer the real one than the gap without.", "r²SCAN+rVV10 can choose the wrong magnetic order, or give one to a crystal that really has none."], "caution": "The crystal's structure or ground state is in some doubt; see the notes after the results.", "values": {"refractive_index_at_long_wavelengths": 3.2, "electronic_permittivity": 10.2, "refractive_index_at_589_nm": 3.77, "refractive_index_at_589_nm_by_polarisation": {"at 18° from c": 3.66, "at 44° from a": 3.81, "at 21° from b": 3.83}, "birefringence_at_long_wavelengths": 0.156, "birefringence_at_589_nm": 0.175, "abbe_number": null, "onset_of_direct_absorption_at_1_per_μm_eV": 1.41, "onset_above_band_gap_eV": 0.08, "onset_of_direct_absorption_at_10_per_μm_eV": 2.03, "direct_absorption_at_589_nm_per_μm": 8.5, "efficiency_of_an_ideal_solar_cell_0.5_μm_thick_by_direct_absorption_percent": 30.3}, "structure": {"cell": {"a": 15.917, "b": 4.456, "c": 8.374, "beta": 111.22}, "sites": [["Tl", "4i", 0.1314, 0, 0.5771], ["Ag", "4i", 0.3134, 0, 0.0064], ["U", "2a", 0, 0, 0], ["Te", "4i", 0.2023, 0, 0.2155], ["Te", "4i", 0.4891, 0, 0.2475]], "relaxed_in": "r²SCAN+rVV10", "starting_structure": "a calculated one from the Alexandria database"}, "ground_state": {"method": "r²SCAN+rVV10", "program": "dft", "energy_above_hull_meV_per_atom": 0, "magnetic_order": "antiferromagnetic"}, "notes_on_the_results": {"notes": ["Every transition is moved up by 0.74 eV, which makes the least direct gap 1.36 eV, as in HSE06. The band gap in HSE06 is 1.33 eV, and without phonons nothing is absorbed between the two.", "The transition across r²SCAN+rVV10's least direct gap is forbidden or nearly so: its Kane energy 2|p|²/m is under 0.01 eV. The first transition at that point whose mean Kane energy is 1 eV or more lies 1.99 eV higher.", "The polarisations' onsets lie close together: their spread, from where one reaches 1 per μm to where all do, is 0.05 eV.", "Up to 8 eV, the mean ε₂, smoothed by 0.1 eV, has a peak of 16 at 4.1 eV.", "Light of 589 nm lies above the direct gap, so the index there is the real part of a complex one, which we haven't tested and which can change fast with the wavelength. The mean index doesn't rise from 656 nm to 486, where it is 3.81 and 3.64, so it has no Abbe number.", "Sunlight (AM1.5G) offers 35.2 mA/cm² above the band gap of 1.33 eV, of which a film 500 nm thick on a mirror, with no reflection at its front, absorbs 31.9. With only the radiative loss of a perfect absorber with that gap, a film's efficiency would be 30.3%. That is as uncertain as the absorption near the edge.", "The shift exceeds the gap that it corrects, so the strength of the absorption near the edge is uncertain. Where that absorption is strong, the index is uncertain too, even at long wavelengths. In a magnet one shift for all transitions is crude, and those within an ion's own shell, which colour many such crystals, are missing. Its magnetic order, with its orbitals, has less symmetry than the given structure, and so adds to any difference between polarisations. Domains, or warmth, would average that part out. With Tl and uranium, spin–orbit coupling could lower the edge by anything from almost nothing to about 1.2 eV, and no value from this spectrum is corrected for that. If p, d or f levels of Tl, uranium and Te form a band edge, spin–orbit coupling mixes them, which can brighten a weak or forbidden transition, though not one that parity forbids. r²SCAN+rVV10 misplaces the f levels of uranium, so the transitions from or to them are unreliable.", "The remaining notes are on the crystal's structure and ground state.", "The ground state's band edges weren't searched for again with spin–orbit coupling, so its gap with that may be too wide."]}, "run_times": {"this_property": ["HSE06 single point with band energies, with its SCF unconverged, 2 runs (18 atoms, 18 k-points, bands at 8 k-points, spin-polarised): 4.5 to 4.8 min each on 32 vCPUs (Intel Xeon).", "PBEsol+U single point, 2 runs (18 atoms, 8 k-points, spin-polarised): 1.8 to 4.0 min each on 4 vCPUs (Intel Xeon).", "PBEsol+U search for the lowest filling of the orbitals (18 atoms, 8 k-points, spin-polarised, light settings): 14 min on 4 vCPUs (Intel Xeon).", "HSE06 single point with band energies (18 atoms, 18 k-points, bands at 8 k-points, spin-polarised): 71 min on 32 vCPUs (Intel Xeon).", "r²SCAN+rVV10 single point with independent-particle optics, with its SCF unconverged, 4 runs (18 atoms, 200 k-points, spin-polarised): from 24 min (1 k-point for the optics, 53 empty bands) to 95 min (121 empty bands) on 16 vCPUs (Intel Xeon), summing to 3.6 h.", "r²SCAN+rVV10 single point with independent-particle optics, 2 runs (18 atoms, 200 k-points, spin-polarised): 30 min (1 k-point for the optics, 53 empty bands) and 2.5 h (121 empty bands, k·p interpolation between the k-points) on 32 vCPUs.", "Together these used 197 vCPU-hours."]}}